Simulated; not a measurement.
{"series": "The ions of TaH2X, in the gas", "what_changes": "the ligand X", "about": "These values are gathered from the members' own records, and the series may have further members that aren't given here. A pair of members is compared in the methods that have both. The methods disagree on it if two put it in opposite orders, each by more than any stated margin, and it's otherwise too close to tell if one is within that margin. Signs are counted likewise. A percentage is null where the mean size is within the margin. Agreement between methods doesn't show that they're right.", "quantities": [{"quantity": "the vertical ionisation energy, in eV", "methods_and_checks": ["Single points in PySCF, in a triple-zeta basis with diffuse functions (quadruple zeta for CCSD(T)), on ωB97X-D3(BJ) structures, with a shared spin–orbit shift and, unless the value is vertical, zero-point energy. A member may never have been made. The check that follows covers only the members that are marked as within it. On 24 measured vertical ionisation energies of transition metals' compounds (d⁰ and d¹⁰ halides and oxides, metallocenes and two carbonyls), ωB97M-V is off by a mean of 0.22 eV (2.3%), which passes the limit of 5% that was set beforehand, as do its trends."], "members": [{"member": "TaH3 (X = H)", "ωB97M-V": 7.94, "PBE0-D3(BJ)": 7.99, "r²SCAN-D4": 8.02, "B2GP-PLYP-D3(BJ)": 7.89, "CCSD(T)": 7.9}, {"member": "TaH2F (X = F)", "ωB97M-V": 8.2, "PBE0-D3(BJ)": 8.26, "r²SCAN-D4": 8.24, "B2GP-PLYP-D3(BJ)": 8.14, "CCSD(T)": 8.16}, {"member": "TaH2Cl (X = Cl)", "ωB97M-V": 8.07, "PBE0-D3(BJ)": 8.09, "r²SCAN-D4": 8.08, "B2GP-PLYP-D3(BJ)": 7.98, "CCSD(T)": 8.02}], "agreement": {"margin": 0.05, "all methods": {"on_each_member's_sign": {"agree": 3, "disagree": 0}, "on_each_pair's_order": {"agree": 3, "disagree": 0}}, "PBE0-D3(BJ) against ωB97M-V": {"on_each_member's_sign": {"agree": 3, "disagree": 0}, "on_each_pair's_order": {"agree": 3, "disagree": 0}, "mean_difference": 0.0433, "mean_absolute_difference_as_percent_of_the_mean_size": 0.5, "mean_absolute_difference_in_changes_between_members_as_percent_of_their_mean_size": 15.4}, "r²SCAN-D4 against ωB97M-V": {"on_each_member's_sign": {"agree": 3, "disagree": 0}, "on_each_pair's_order": {"agree": 3, "disagree": 0}, "mean_difference": 0.0433, "mean_absolute_difference_as_percent_of_the_mean_size": 0.5, "mean_absolute_difference_in_changes_between_members_as_percent_of_their_mean_size": 26.9}, "B2GP-PLYP-D3(BJ) against ωB97M-V": {"on_each_member's_sign": {"agree": 3, "disagree": 0}, "on_each_pair's_order": {"agree": 3, "disagree": 0}, "mean_difference": -0.0667, "mean_absolute_difference_as_percent_of_the_mean_size": 0.8, "mean_absolute_difference_in_changes_between_members_as_percent_of_their_mean_size": 15.4}, "CCSD(T) against ωB97M-V": {"on_each_member's_sign": {"agree": 3, "disagree": 0}, "on_each_pair's_order": {"agree": 3, "disagree": 0}, "mean_difference": -0.0433, "mean_absolute_difference_as_percent_of_the_mean_size": 0.5, "mean_absolute_difference_in_changes_between_members_as_percent_of_their_mean_size": 3.8}}}, {"quantity": "the adiabatic ionisation energy, in eV", "methods_and_checks": ["Single points in PySCF, in a triple-zeta basis with diffuse functions (quadruple zeta for CCSD(T)), on ωB97X-D3(BJ) structures, with a shared spin–orbit shift and, unless the value is vertical, zero-point energy. A member may never have been made. Each ion has the lowest form that any start reached. Other isomers weren't searched for, and may lie lower. The check that follows covers only the members that are marked as within it. On 23 measured adiabatic ionisation energies of transition metals' compounds (small oxides, carbonyls, Cp compounds and three monofluorides), ωB97M-V is off by a mean of 0.22 eV (2.9%), which passes the limit of 5% that was set beforehand, as do its trends."], "members": [{"member": "TaH3 (X = H)", "ωB97M-V": 7.74, "PBE0-D3(BJ)": 7.8, "r²SCAN-D4": 7.82, "B2GP-PLYP-D3(BJ)": 7.71, "CCSD(T)": 7.76}, {"member": "TaH2F (X = F)", "ωB97M-V": 7.89, "PBE0-D3(BJ)": 7.94, "r²SCAN-D4": 7.9, "B2GP-PLYP-D3(BJ)": 7.87, "CCSD(T)": 7.91}, {"member": "TaH2Cl (X = Cl)", "ωB97M-V": 7.76, "PBE0-D3(BJ)": 7.76, "r²SCAN-D4": 7.74, "B2GP-PLYP-D3(BJ)": 7.7, "CCSD(T)": 7.76}], "agreement": {"margin": 0.05, "all methods": {"on_each_member's_sign": {"agree": 3, "disagree": 0}, "on_each_pair's_order": {"agree": 2, "disagree": 0, "too_close_to_tell": 1}}, "PBE0-D3(BJ) against ωB97M-V": {"on_each_member's_sign": {"agree": 3, "disagree": 0}, "on_each_pair's_order": {"agree": 2, "disagree": 0, "too_close_to_tell": 1}, "mean_difference": 0.0367, "mean_absolute_difference_as_percent_of_the_mean_size": 0.5, "mean_absolute_difference_in_changes_between_members_as_percent_of_their_mean_size": 40.0}, "r²SCAN-D4 against ωB97M-V": {"on_each_member's_sign": {"agree": 3, "disagree": 0}, "on_each_pair's_order": {"agree": 2, "disagree": 0, "too_close_to_tell": 1}, "mean_difference": 0.0233, "mean_absolute_difference_as_percent_of_the_mean_size": 0.5, "mean_absolute_difference_in_changes_between_members_as_percent_of_their_mean_size": 66.7}, "B2GP-PLYP-D3(BJ) against ωB97M-V": {"on_each_member's_sign": {"agree": 3, "disagree": 0}, "on_each_pair's_order": {"agree": 2, "disagree": 0, "too_close_to_tell": 1}, "mean_difference": -0.0367, "mean_absolute_difference_as_percent_of_the_mean_size": 0.5, "mean_absolute_difference_in_changes_between_members_as_percent_of_their_mean_size": 26.7}, "CCSD(T) against ωB97M-V": {"on_each_member's_sign": {"agree": 3, "disagree": 0}, "on_each_pair's_order": {"agree": 2, "disagree": 0, "too_close_to_tell": 1}, "mean_difference": 0.0133, "mean_absolute_difference_as_percent_of_the_mean_size": 0.2, "mean_absolute_difference_in_changes_between_members_as_percent_of_their_mean_size": 13.3}}}, {"quantity": "the adiabatic electron affinity, in eV", "methods_and_checks": ["Single points in PySCF, in a triple-zeta basis with diffuse functions (quadruple zeta for CCSD(T)), on ωB97X-D3(BJ) structures, with a shared spin–orbit shift and, unless the value is vertical, zero-point energy. A member may never have been made. Each ion has the lowest form that any start reached. Other isomers weren't searched for, and may lie lower. The check that follows covers only the members that are marked as within it. On 36 measured adiabatic electron affinities of transition metals' compounds (mostly oxides and carbonyls, with only two halides), ωB97M-V is off by a mean of 0.20 eV (9.8%), which passes the limit of 12% that was set beforehand, as do its trends."], "members": [{"member": "TaH3 (X = H)", "ωB97M-V": 0.85, "PBE0-D3(BJ)": 0.93, "r²SCAN-D4": 0.97, "B2GP-PLYP-D3(BJ)": 0.76, "CCSD(T)": 0.87}, {"member": "TaH2F (X = F)", "note": "The doublet of TaH2F⁻ lies too close to its quartet to be sure of its spin.", "ωB97M-V": 0.64, "PBE0-D3(BJ)": 0.71, "r²SCAN-D4": 0.73, "B2GP-PLYP-D3(BJ)": 0.56, "CCSD(T)": 0.68}, {"member": "TaH2Cl (X = Cl)", "note": "The doublet of TaH2Cl⁻ lies too close to its quartet to be sure of its spin.", "ωB97M-V": 1.03, "PBE0-D3(BJ)": 1.09, "r²SCAN-D4": 1.09, "B2GP-PLYP-D3(BJ)": 0.95, "CCSD(T)": 1.04}], "agreement": {"margin": 0.05, "all methods": {"on_each_member's_sign": {"agree": 3, "disagree": 0}, "on_each_pair's_order": {"agree": 3, "disagree": 0}}, "PBE0-D3(BJ) against ωB97M-V": {"on_each_member's_sign": {"agree": 3, "disagree": 0}, "on_each_pair's_order": {"agree": 3, "disagree": 0}, "mean_difference": 0.07, "mean_absolute_difference_as_percent_of_the_mean_size": 8.3, "mean_absolute_difference_in_changes_between_members_as_percent_of_their_mean_size": 5.1}, "r²SCAN-D4 against ωB97M-V": {"on_each_member's_sign": {"agree": 3, "disagree": 0}, "on_each_pair's_order": {"agree": 3, "disagree": 0}, "mean_difference": 0.09, "mean_absolute_difference_as_percent_of_the_mean_size": 10.7, "mean_absolute_difference_in_changes_between_members_as_percent_of_their_mean_size": 15.4}, "B2GP-PLYP-D3(BJ) against ωB97M-V": {"on_each_member's_sign": {"agree": 3, "disagree": 0}, "on_each_pair's_order": {"agree": 3, "disagree": 0}, "mean_difference": -0.0833, "mean_absolute_difference_as_percent_of_the_mean_size": 9.9, "mean_absolute_difference_in_changes_between_members_as_percent_of_their_mean_size": 2.6}, "CCSD(T) against ωB97M-V": {"on_each_member's_sign": {"agree": 3, "disagree": 0}, "on_each_pair's_order": {"agree": 3, "disagree": 0}, "mean_difference": 0.0233, "mean_absolute_difference_as_percent_of_the_mean_size": 2.8, "mean_absolute_difference_in_changes_between_members_as_percent_of_their_mean_size": 7.7}}}, {"quantity": "the peak of the total cross section for ionisation by electrons, in Å²", "methods_and_checks": ["The binary-encounter-Bethe (BEB) model, on PySCF's Hartree–Fock orbitals with its threshold moved to DFT's ionisation energy, or on G₀W₀'s levels from ωB97X-D3(BJ). Both have core potentials beyond Ne. On 1 measured peak cross section of a transition metal's compound, BEB on Hartree–Fock's levels is off by 0.30 Å² (2.0%), but that is too few to judge."], "members": [{"member": "TaH3 (X = H)", "BEB on Hartree–Fock's levels": 7.0, "BEB on G₀W₀'s levels": 7.7}, {"member": "TaH2F (X = F)", "BEB on Hartree–Fock's levels": 6.72, "BEB on G₀W₀'s levels": 7.61}, {"member": "TaH2Cl (X = Cl)", "BEB on Hartree–Fock's levels": 9.06, "BEB on G₀W₀'s levels": 10.1}], "agreement": {"BEB on G₀W₀'s levels against BEB on Hartree–Fock's levels": {"on_each_member's_sign": {"agree": 3, "disagree": 0}, "on_each_pair's_order": {"agree": 3, "disagree": 0}, "mean_difference": 0.877, "mean_absolute_difference_as_percent_of_the_mean_size": 11.5, "mean_absolute_difference_in_changes_between_members_as_percent_of_their_mean_size": 14.5}}}, {"quantity": "the mean static electronic polarisability, in Å³", "methods_and_checks": ["ωB97M-V without its VV10 term, in PySCF, with all electrons in x2c-TZVPPall and diffuse functions. The polarisability is the electronic part alone, from the dipole in small static fields. The check that follows covers only the members that are marked as within it. On 16 measured polarisabilities (of hydrides, halides, three metallocenes and OsO4), ωB97M-V is off by a mean of 0.31 Å³ (3.6%), which passes the limit of 6% that was set beforehand, as do its trends."], "members": [{"member": "TaH3 (X = H)", "ωB97M-V": 8.15}, {"member": "TaH2F (X = F)", "ωB97M-V": 7.61}, {"member": "TaH2Cl (X = Cl)", "ωB97M-V": 9.52}]}]}